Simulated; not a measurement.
{"formula": "NpHICl", "space_group": "R3m", "property": "one free layer's structure and bands, and the energy to peel it off the crystal", "method": {"name": "r²SCAN+rVV10, with HSE06 for the gap that is marked so", "program": "dft", "known_error": "Layers with moments or a Hubbard U are all but untested against measurement, and in our tests of r²SCAN+rVV10 on others its exfoliation energies lay within the wide scatter of measurements for three crystals and 35% under the one measurement for a fourth, the gaps of 11 monolayers were on average a fifth narrower than tunnelling spectra give on a substrate (which itself narrows them), and the ionisation energies of three dichalcogenides were within 0.15 eV of the usual values on a substrate, so that with the narrow gaps their affinities came out 0.4 to 0.6 eV too large, while wide-gap BN's ionisation energy was 1.5 eV too small. Those tests were all without HSE06."}, "notes": ["A layer's two faces differ, and the crystal's layers all point one way, so the free layer's energy includes that of the field across it, which the crystal lacks.", "The gap is called direct or indirect in the zone of the layer's magnetic cell.", "X lies along the layer's a, and Y along its b.", "Here k is in the reciprocal vectors of the layer's cell.", "The f electrons may fill other orbitals in each run in HSE06 or with spin–orbit coupling, which isn't checked, so those gaps are less sure.", "The layer is polar, so its ionisation energies and affinities are for its lower face and then its upper one, by the heights in its structure.", "The layer's other figures leave out spin–orbit coupling.", "The free layer keeps the order of spins that it has within the crystal, and no other was tried.", "The shortest contact between the crystal's layers is I–Cl.", "The layer was relaxed with about 14 Å of vacuum between its images, keeping its symmetry, and wasn't tested for distortions or unstable vibrations. Its cell is converged to about 0.3% by its stress, with any steps made between relaxations in fixed cells.", "The space group and the ground state are the bulk crystal's, as are the sizes of the errors in the later notes, though their warnings about the method hold for the layer too.", "The remaining notes are on the crystal's structure and ground state.", "A partly filled 5f shell has several states in r²SCAN, and a calculation can end in one that is up to 0.1 eV per atom above the lowest, with another gap and another ranking of the magnetic orders.", "The ground state's moments on neptunium are the spins alone, without the orbital moments that spin–orbit coupling brings. The real moments on neptunium, and their order, may be quite different, or they may vanish.", "r²SCAN puts the filled 5f levels of neptunium too high and the empty ones too low, so the real gap may be much wider than r²SCAN's, as it was by 1.5 to 2 eV in our tests of three dioxides.", "With spin–orbit coupling a gap in r²SCAN+rVV10 is usually too narrow, so it needn't be nearer the real one than the gap without.", "r²SCAN+rVV10 can choose the wrong magnetic order, or give one to a crystal that really has none."], "caution": "Some of these results are doubtful; see the notes after them.", "values": {"exfoliation_energy_meV_per_Å2": 13.9, "exfoliation_energy_meV_per_atom": 48, "layer_band_gap_eV": 1.86, "layer_gap_is_direct": null, "layer_least_direct_gap_eV": 1.88, "layer_least_direct_gap_at": "a point near k = (0.37, 0.45)", "layer_band_gap_hse06_eV": 3.51, "layer_band_gap_with_spin_orbit_eV": 1.62, "layer_ionisation_energy_eV": [5.45, 5.11], "layer_electron_affinity_eV": [3.59, 3.25], "layer_step_in_vacuum_level_eV": 0.34, "layer_magnetic_order": "antiferromagnetic", "layer_thickness_between_outermost_nuclei_Å": 3.93, "layer_strain_when_freed_percent": 0.0, "layer_spacing_in_the_crystal_Å": 7.1, "shortest_contact_between_layers_Å": 3.94}, "structure": {"free_layer": {"layer_group_in_its_standard_setting": "p3m1", "cell": {"a": 6.934, "b": 8.008, "gamma": 90.0}, "columns": ["element", "x", "y", "height_Å", "moment_within_its_sphere_μB"], "atoms": [["Np", 0.0, 0.0, 0.242, -3.37], ["Np", 0.0, 0.5, 0.242, 3.37], ["Np", 0.5, 0.25, 0.242, 3.37], ["Np", 0.5, 0.75, 0.242, -3.37], ["H", 0.1663, 0.25, 0.169, 0.0], ["H", 0.1663, 0.75, 0.169, 0.0], ["H", 0.6663, 0.0, 0.169, 0.0], ["H", 0.6663, 0.5, 0.169, 0.0], ["I", 0.3331, 0.0, -1.963, 0.01], ["I", 0.3331, 0.5, -1.963, -0.01], ["I", 0.8331, 0.25, -1.963, -0.01], ["I", 0.8331, 0.75, -1.963, 0.01], ["Cl", 0.3332, 0.0, 1.963, 0.01], ["Cl", 0.3332, 0.5, 1.963, -0.01], ["Cl", 0.8332, 0.25, 1.963, -0.01], ["Cl", 0.8332, 0.75, 1.963, 0.01]], "relaxed_in": "r²SCAN+rVV10"}, "bulk_crystal": {"cell": {"a": 4.004, "c": 21.303}, "sites": [["Np", "3a", 0, 0, 0], ["H", "3a", 0, 0, 0.337], ["I", "3a", 0, 0, 0.7703], ["Cl", "3a", 0, 0, 0.5867]], "relaxed_in": "r²SCAN+rVV10", "starting_structure": "a calculated one from the Alexandria database"}}, "ground_state": {"method": "r²SCAN+rVV10", "program": "dft", "energy_above_hull_meV_per_atom": 2, "magnetic_order": "antiferromagnetic"}, "notes_on_the_results": {"notes": ["The layer's gap comes out indirect, with its valence top at Γ and its conduction bottom at a point 0.9 of the way from Γ to X, but by under 0.1 eV, too little for the method to settle.", "In HSE06, by the DFT code, at the same positions and without spin–orbit coupling or a dipole correction, the layer's gap is 3.51 eV. The crystal's gap in HSE06 is 3.46 eV.", "In the DFT code's r²SCAN+rVV10, with no dipole correction, the layer's gap is 1.62 eV with spin–orbit coupling and 1.86 eV without. The run with the coupling was started with the spins along the layer's normal.", "The cell given is the layer's magnetic one, with 4 times the area of its chemical cell.", "The layer keeps about the crystal's gap, which suggests that its f electrons fill the same orbitals. If they don't, the exfoliation energy may be far off."]}, "run_times": {"this_property": ["r²SCAN+rVV10 single point, 7 runs (16 atoms, spin-polarised): from 48 s (48 k-points) to 2.1 min (12 k-points, cell with vacuum) on 16 vCPUs, summing to 9.8 min.", "r²SCAN+rVV10 relaxation in a fixed cell, 4 runs (16 atoms, spin-polarised): from 60 s (48 k-points, 2 steps) to 3.1 min (12 k-points, cell with vacuum, 5 steps) on 16 vCPUs (AMD EPYC), summing to 9.9 min.", "r²SCAN+rVV10 single point with band energies, 7 runs (16 atoms, spin-polarised, cell with vacuum): from 2.1 min (12 k-points, bands at 45 k-points) to 5.4 min (12 k-points, bands at 49 k-points) on 16 vCPUs, summing to 22 min.", "HSE06 single point with band energies, 2 runs (16 atoms, 8 k-points, bands at 2 k-points, spin-polarised, cell with vacuum): 8.7 to 15 min each on 32 vCPUs.", "HSE06 single point with band energies, 2 runs (16 atoms, 3×3×3 k-mesh, bands at 3 k-points, spin-polarised): 10 to 11 min each on 16 vCPUs.", "PBEsol+U single point, 4 runs (16 atoms, spin-polarised): from 11 s (6 k-points) to 70 s (4 k-points, cell with vacuum) on 4 vCPUs, summing to 3.0 min.", "PBEsol+U search for the lowest filling of the orbitals, 2 runs (16 atoms, spin-polarised, light settings): 22 s (6 k-points) and 60 s (4 k-points, cell with vacuum) on 4 vCPUs.", "r²SCAN+rVV10+SOC single point with band energies, 2 runs (16 atoms, 9 k-points, cell with vacuum): 9.3 min (bands at 16 k-points) and 14 min (with a search for the band edges over many further k-points) on 16 vCPUs (Intel Xeon).", "Together these used 36 vCPU-hours."]}}